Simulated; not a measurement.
{"formula": "W3Se2S4", "space_group": "P3m1", "property": "Pockels effect", "method": {"name": "r²SCAN perturbation theory for χ⁽²⁾, the Raman tensors and the Born charges, and r²SCAN+rVV10 finite displacements for the vibrations at Γ, in a clamped cell at 0 K and at low optical frequency", "program": "The DFT code, with our own scripts for combining those by Veithen, Gonze and Ghosez's formula", "known_error": "In our tests on three crystals whose gaps in r²SCAN are under 1.5 eV, CdSe's r was 0.9 times the measured one, GaAs's 1.4 times, and CuCl's had the wrong sign."}, "notes": ["r is in Voigt's notation, with x along a and z along c. Symmetry gives the entries that aren't listed, and all change sign in the inverted crystal.", "Each largest value is over all polarisations of the light and directions of the field. The field's sense, which isn't given, is the one that makes r positive, and its parts' signs follow that.", "A field E changes the refractive index n by −n³rE/2.", "The values leave out spin–orbit coupling.", "The remaining notes are on the crystal's structure and ground state.", "With spin–orbit coupling a gap in r²SCAN+rVV10 is usually too narrow, so it needn't be nearer the real one than the gap without."], "caution": "The crystal's structure or ground state is in some doubt; see the notes after the results.", "structure": {"cell": {"a": 3.21, "c": 19.662}, "sites": [["W", "1a", 0, 0, 0], ["W", "1a", 0, 0, 0.3569], ["W", "1b", "1/3", "2/3", 0.6729], ["Se", "1b", "1/3", "2/3", 0.0864], ["Se", "1b", "1/3", "2/3", 0.9136], ["S", "1a", 0, 0, 0.5941], ["S", "1a", 0, 0, 0.7517], ["S", "1b", "1/3", "2/3", 0.2781], ["S", "1b", "1/3", "2/3", 0.4357]], "relaxed_in": "r²SCAN+rVV10", "starting_structure": "a calculated one from the Alexandria database"}, "values": {"largest_r_pm_per_V": 0.65, "largest_n3r_pm_per_V": 7.98, "largest_n3r_over_the_permittivity_along_the_field_pm_per_V": 1.46, "of_the_largest_r": {"light_polarised": "along c", "field": "along c", "electrons_part_pm_per_V": 0.64, "ions_part_pm_per_V": 0.01, "clamped_permittivity_along_the_field": 5.08, "vibrations_that_give_most": [{"frequency_cm-1": 31, "part_pm_per_V": 0.03, "kinetic_energy": "64% on W, 25% on Se and 11% on S"}, {"frequency_cm-1": 423, "part_pm_per_V": -0.02, "kinetic_energy": "100% on S"}]}, "of_the_largest_n3r": {"light_polarised": "at θ = 71° from z and φ = 30° from x", "field": "at θ = 87° from z and φ = −150° from x", "refractive_index": 3.369, "r_pm_per_V": 0.21, "electrons_part_pm_per_V": 0.17, "ions_part_pm_per_V": 0.04, "vibrations_that_give_most": [{"frequency_cm-1": 253, "part_pm_per_V": 0.02, "kinetic_energy": "54% on Se and 46% on W"}, {"frequency_cm-1": 4, "part_pm_per_V": 0.02, "kinetic_energy": "65% on W, 21% on Se and 14% on S"}]}, "r_pm_per_V": {"r33": 0.65, "r51": -0.2, "r22": 0.1, "r13": -0.07}, "electrons_parts_pm_per_V": {"r33": 0.64, "r51": -0.17, "r22": 0.07, "r13": -0.06}, "ions_parts_pm_per_V": {"r33": 0.01, "r51": -0.03, "r22": 0.03, "r13": 0.0}, "refractive_indices_for_light_polarised": {"across c": 3.656, "along c": 2.251}}, "ground_state": {"method": "r²SCAN+rVV10", "program": "dft", "energy_above_hull_meV_per_atom": 20, "magnetic_order": "none"}, "notes_on_the_results": {"notes": ["The electrons' response keeps r²SCAN's own gap, which is about 1.3 eV on its k-mesh, though a mesh can miss the band edges. The cell is clamped, as above its acoustic resonances, so the part that a piezoelectric strain adds is left out.", "With the force constants stiffer by an assumed error of 0.06 eV/Å², the r in the largest n³r would be about 0.19 pm/V. With them as much softer, it could change far more.", "The ratio of n³r to the clamped permittivity along the field is largest for about the same light and field as r.", "The remaining notes are on the crystal's structure and ground state.", "In a separate calculation of its elastic constants at 0 K, a strain lowered the structure's energy, so it came out mechanically unstable. These values are for it undistorted.", "At its size, the gap in r²SCAN+rVV10 is typically 20 to 40% too narrow, by our tests, and can be under half the real one."]}, "run_times": {"this_property": ["r²SCAN DFPT Raman tensors and χ⁽²⁾ with their ground state (9 atoms, 98 k-points, 675-point k-mesh for the density and further k-points of its own for the field's response): 3.0 min on 16 vCPUs (Intel Xeon).", "r²SCAN+rVV10 finite-difference Γ-point phonons with their ground state (9 atoms, 200 k-points): 80 s on 16 vCPUs (AMD EPYC).", "r²SCAN DFPT permittivity and Born charges with their ground state (9 atoms, 200 k-points, further k-points of its own for the field's response): 30 s on 16 vCPUs (AMD EPYC).", "Together these used 77 vCPU-minutes."]}}